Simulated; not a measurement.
{"formula": "Ba3ErRu2O9", "space_group": "P6_3/mmc", "property": "infrared spectrum", "method": {"name": "r²SCAN, from the harmonic vibrations at Γ and the Born charges, with those charges from Berry phases, and with the electronic permittivity in HSE06", "program": "our DFT code", "known_error": "In our tests of r²SCAN on 200 measured infrared and Raman lines of 41 crystals, half of the frequencies were within 1.6% and nine in ten within 7%, soft ones worst, but no intensity was compared with a measurement; none of those tests used our PAW files with 4f in the core or was on a magnet."}, "notes": ["In our tests HSE06's electronic permittivity was 5% below the measured one in MnO, and 7 to 25% below PBEsol+U's in four oxides.", "By symmetry, the optical modes are 5A1g + 6E1g + 8E2g, seen in Raman spectra alone; 6A2u + 8E1u, seen in infrared spectra alone; and A1u + 2A2g + 6B1g + 2B1u + B2g + 6B2u + 7E2u, seen in neither.", "Only a few kinds of bond are examined in naming a mode's motion, so it may also stretch others.", "The lines are at their harmonic, transverse frequencies. Stability away from Γ wasn't calculated. Intensities are areas, averaged over directions and for a mole of the formula as it's written. A relative one has the largest as 100, and is null where symmetry forbids the line. Brackets give the direction of the field that is absorbed. Only the main shares of the kinetic energy are given.", "The remaining notes are on the crystal's structure and ground state.", "Er is calculated as trivalent, with its 4f electrons held in the core, so their moment and levels are left out. Its PAW file is pslibrary's, regenerated with an added f projector that was set by agreement with VASP.", "r²SCAN can choose the wrong magnetic order, or give one to a crystal that really has none."], "caution": "The crystal's structure or ground state is in some doubt; see the notes after the results.", "structure": {"cell": {"a": 5.895, "c": 14.387}, "sites": [["Ba", "2b", 0, 0, 0.25], ["Ba", "4f", "1/3", "2/3", 0.0967], ["Er", "2a", 0, 0, 0], ["Ru", "4f", "1/3", "2/3", 0.6612], ["O", "6h", 0.5111, 0.0222, 0.25], ["O", "12k", 0.175, 0.35, 0.5877]], "relaxed_in": "r²SCAN", "starting_structure": "a measured one from the Crystallography Open Database"}, "values": {"infrared_active_lines": 14, "strongest_line_cm-1": 604, "its_intensity_km_per_mol": 4148, "total_intensity_km_per_mol": 16530, "highest_polar_longitudinal_frequency_cm-1": 733, "lines": [{"frequency_cm-1": 54, "symmetry": "E2u", "relative_intensity": null, "raman_active": false, "kinetic_energy": "Ba 38%, Er 28%, O 20%"}, {"frequency_cm-1": 65, "symmetry": "E2g", "relative_intensity": null, "raman_active": true, "kinetic_energy": "Ba 81%"}, {"frequency_cm-1": 66, "symmetry": "A2g", "relative_intensity": null, "raman_active": false, "kinetic_energy": "O 100%", "motion": "turns Ru₂O₉ groups"}, {"frequency_cm-1": 69, "symmetry": "B1g", "relative_intensity": null, "raman_active": false, "kinetic_energy": "Ba 99%"}, {"frequency_cm-1": 74, "symmetry": "A2u (∥ c)", "relative_intensity": 5, "raman_active": false, "kinetic_energy": "Ba 75%"}, {"frequency_cm-1": 80, "symmetry": "E1g", "relative_intensity": null, "raman_active": true, "kinetic_energy": "O 47%, Ba 38%, Ru 15%", "motion": "turns Ru₂O₉ groups"}, {"frequency_cm-1": 84, "symmetry": "A1g", "relative_intensity": null, "raman_active": true, "kinetic_energy": "Ba 99%"}, {"frequency_cm-1": 88, "symmetry": "B2u", "relative_intensity": null, "raman_active": false, "kinetic_energy": "Ba 98%"}, {"frequency_cm-1": 93, "symmetry": "E1u (⊥ c)", "relative_intensity": 2, "raman_active": false, "kinetic_energy": "Ba 89%"}, {"frequency_cm-1": 104, "symmetry": "E2g", "relative_intensity": null, "raman_active": true, "kinetic_energy": "Ba 99%"}, {"frequency_cm-1": 106, "symmetry": "E1g", "relative_intensity": null, "raman_active": true, "kinetic_energy": "Ba 62%, O 32%"}, {"frequency_cm-1": 107, "symmetry": "E2u", "relative_intensity": null, "raman_active": false, "kinetic_energy": "Ba 60%, O 21%"}, {"frequency_cm-1": 109, "symmetry": "B1g", "relative_intensity": null, "raman_active": false, "kinetic_energy": "Ba 100%"}, {"frequency_cm-1": 110, "symmetry": "A2u (∥ c)", "relative_intensity": 4, "raman_active": false, "kinetic_energy": "Ba 72%, Ru 18%"}, {"frequency_cm-1": 112, "symmetry": "E1u (⊥ c)", "relative_intensity": 17, "raman_active": false, "kinetic_energy": "Ba 63%"}, {"frequency_cm-1": 124, "symmetry": "B1u", "relative_intensity": null, "raman_active": false, "kinetic_energy": "O 100%", "motion": "turns Ru₂O₉ groups"}, {"frequency_cm-1": 132, "symmetry": "E2g", "relative_intensity": null, "raman_active": true, "kinetic_energy": "O 58%, Ru 24%, Ba 18%", "motion": "shifts Ru₂O₉ groups"}, {"frequency_cm-1": 145, "symmetry": "B2u", "relative_intensity": null, "raman_active": false, "kinetic_energy": "Er 84%"}, {"frequency_cm-1": 148, "symmetry": "B2g", "relative_intensity": null, "raman_active": false, "kinetic_energy": "O 100%", "motion": "bends Ru₂O₉ groups"}, {"frequency_cm-1": 152, "symmetry": "B1g", "relative_intensity": null, "raman_active": false, "kinetic_energy": "Ru 74%, O 25%", "motion": "shifts Ru₂O₉ groups"}, {"frequency_cm-1": 172, "symmetry": "E2g", "relative_intensity": null, "raman_active": true, "kinetic_energy": "O 75%, Ru 23%", "motion": "bends Ru₂O₉ groups"}, {"frequency_cm-1": 177, "symmetry": "E1u (⊥ c)", "relative_intensity": 24, "raman_active": false, "kinetic_energy": "Er 45%, O 38%, Ru 15%"}, {"frequency_cm-1": 182, "symmetry": "E2u", "relative_intensity": null, "raman_active": false, "kinetic_energy": "Er 60%, O 34%"}, {"frequency_cm-1": 185, "symmetry": "A2u (∥ c)", "relative_intensity": 18, "raman_active": false, "kinetic_energy": "Er 69%"}, {"frequency_cm-1": 197, "symmetry": "A1u", "relative_intensity": null, "raman_active": false, "kinetic_energy": "O 100%", "motion": "bends Ru₂O₉ groups"}, {"frequency_cm-1": 204, "symmetry": "E1u (⊥ c)", "relative_intensity": 9, "raman_active": false, "kinetic_energy": "O 81%, Er 17%", "motion": "bends Ru₂O₉ groups"}, {"frequency_cm-1": 240, "symmetry": "A2g", "relative_intensity": null, "raman_active": false, "kinetic_energy": "O 100%", "motion": "bends Ru₂O₉ groups"}, {"frequency_cm-1": 252, "symmetry": "B1u", "relative_intensity": null, "raman_active": false, "kinetic_energy": "O 100%", "motion": "bends Ru₂O₉ groups"}, {"frequency_cm-1": 258, "symmetry": "E1g", "relative_intensity": null, "raman_active": true, "kinetic_energy": "Ru 66%, O 34%", "motion": "bends Ru₂O₉ groups"}, {"frequency_cm-1": 258, "symmetry": "E2u", "relative_intensity": null, "raman_active": false, "kinetic_energy": "O 83%, Ru 16%", "motion": "bends Ru₂O₉ groups"}, {"frequency_cm-1": 283, "symmetry": "E1u (⊥ c)", "relative_intensity": 15, "raman_active": false, "kinetic_energy": "O 87%", "motion": "bends Ru₂O₉ groups"}, {"frequency_cm-1": 287, "symmetry": "E2u", "relative_intensity": null, "raman_active": false, "kinetic_energy": "Ru 51%, O 47%", "motion": "bends Ru₂O₉ groups"}, {"frequency_cm-1": 289, "symmetry": "A1g", "relative_intensity": null, "raman_active": true, "kinetic_energy": "Ru 55%, O 45%", "motion": "bends Ru₂O₉ groups"}, {"frequency_cm-1": 298, "symmetry": "B2u", "relative_intensity": null, "raman_active": false, "kinetic_energy": "Ru 50%, O 36%", "motion": "bends Ru₂O₉ groups"}, {"frequency_cm-1": 323, "symmetry": "E2g", "relative_intensity": null, "raman_active": true, "kinetic_energy": "O 87%", "motion": "bends Ru₂O₉ groups"}, {"frequency_cm-1": 326, "symmetry": "A2u (∥ c)", "relative_intensity": 29, "raman_active": false, "kinetic_energy": "O 71%, Ru 28%", "motion": "bends Ru₂O₉ groups"}, {"frequency_cm-1": 331, "symmetry": "E1g", "relative_intensity": null, "raman_active": true, "kinetic_energy": "O 91%", "motion": "bends Ru₂O₉ groups"}, {"frequency_cm-1": 351, "symmetry": "E1u (⊥ c)", "relative_intensity": 9, "raman_active": false, "kinetic_energy": "O 86%", "motion": "bends Ru₂O₉ groups"}, {"frequency_cm-1": 352, "symmetry": "E2g", "relative_intensity": null, "raman_active": true, "kinetic_energy": "O 91%", "motion": "bends Ru₂O₉ groups"}, {"frequency_cm-1": 360, "symmetry": "B1g", "relative_intensity": null, "raman_active": false, "kinetic_energy": "O 93%", "motion": "bends Ru₂O₉ groups"}, {"frequency_cm-1": 394, "symmetry": "B2u", "relative_intensity": null, "raman_active": false, "kinetic_energy": "O 70%, Ru 30%", "motion": "bends Ru₂O₉ groups"}, {"frequency_cm-1": 401, "symmetry": "E2u", "relative_intensity": null, "raman_active": false, "kinetic_energy": "O 100%", "motion": "stretches Ru–O antisymmetrically"}, {"frequency_cm-1": 401, "symmetry": "E1g", "relative_intensity": null, "raman_active": true, "kinetic_energy": "O 100%", "motion": "stretches Ru–O antisymmetrically"}, {"frequency_cm-1": 403, "symmetry": "A1g", "relative_intensity": null, "raman_active": true, "kinetic_energy": "O 65%, Ru 34%", "motion": "bends Ru₂O₉ groups"}, {"frequency_cm-1": 463, "symmetry": "A2u (∥ c)", "relative_intensity": 38, "raman_active": false, "kinetic_energy": "O 84%, Ru 15%", "motion": "stretches Ru–O"}, {"frequency_cm-1": 502, "symmetry": "B1g", "relative_intensity": null, "raman_active": false, "kinetic_energy": "O 85%", "motion": "stretches Ru–O"}, {"frequency_cm-1": 523, "symmetry": "E1u (⊥ c)", "relative_intensity": 58, "raman_active": false, "kinetic_energy": "O 82%, Ru 18%", "motion": "stretches Ru–O"}, {"frequency_cm-1": 524, "symmetry": "E2g", "relative_intensity": null, "raman_active": true, "kinetic_energy": "O 84%, Ru 16%", "motion": "stretches Ru–O"}, {"frequency_cm-1": 584, "symmetry": "E2u", "relative_intensity": null, "raman_active": false, "kinetic_energy": "O 95%", "motion": "stretches Ru–O antisymmetrically"}, {"frequency_cm-1": 597, "symmetry": "B2u", "relative_intensity": null, "raman_active": false, "kinetic_energy": "O 91%", "motion": "stretches Ru–O symmetrically"}, {"frequency_cm-1": 599, "symmetry": "A1g", "relative_intensity": null, "raman_active": true, "kinetic_energy": "O 94%", "motion": "stretches Ru–O symmetrically"}, {"frequency_cm-1": 601, "symmetry": "E1g", "relative_intensity": null, "raman_active": true, "kinetic_energy": "O 96%", "motion": "stretches Ru–O antisymmetrically"}, {"frequency_cm-1": 604, "symmetry": "E1u (⊥ c)", "relative_intensity": 100, "raman_active": false, "kinetic_energy": "O 95%", "motion": "stretches Ru–O antisymmetrically"}, {"frequency_cm-1": 619, "symmetry": "E2g", "relative_intensity": null, "raman_active": true, "kinetic_energy": "O 96%", "motion": "stretches Ru–O antisymmetrically"}, {"frequency_cm-1": 632, "symmetry": "A2u (∥ c)", "relative_intensity": 72, "raman_active": false, "kinetic_energy": "O 98%", "motion": "stretches Ru–O symmetrically"}, {"frequency_cm-1": 724, "symmetry": "B2u", "relative_intensity": null, "raman_active": false, "kinetic_energy": "O 94%", "motion": "stretches Ru–O symmetrically"}, {"frequency_cm-1": 790, "symmetry": "B1g", "relative_intensity": null, "raman_active": false, "kinetic_energy": "O 96%", "motion": "stretches Ru–O symmetrically"}, {"frequency_cm-1": 796, "symmetry": "A1g", "relative_intensity": null, "raman_active": true, "kinetic_energy": "O 96%", "motion": "stretches Ru–O symmetrically"}]}, "ground_state": {"method": "r²SCAN", "program": "our DFT code", "energy_above_hull_meV_per_atom": 0, "magnetic_order_without_4f_moments": "antiferromagnetic"}, "notes_on_the_results": {"notes": ["The Born charges, as means over directions and each element's atoms, are 2.83 for Ba, 5.93 for Er, 4.45 for Ru and −2.59 for O. A line's dipole needn't follow from the mean Born charges, since their principal values run from 1.58 to 3.12 for Ba and from −5.09 to −1.61 for O.", "The remaining notes are on the crystal's structure and ground state.", "Without a U, the gap in r²SCAN of a compound with moments on an open d shell can be several times too narrow.", "The ground state leaves out spin–orbit coupling, which is strong on Ru, and can change or remove the moments, and with them the order and any gap."]}, "run_times": {"this_property": ["Our DFT code, r²SCAN finite-difference Γ-point phonons with their ground state (30 atoms, 81 k-points, spin-polarised): 23 min on 16 vCPUs (AMD EPYC).", "Our DFT code, r²SCAN single point with Berry-phase polarisation, 15 runs (30 atoms, 147 k-points, spin-polarised): 23 s to 1.9 min each on 16 vCPUs (AMD EPYC), summing to 16 min.", "Our DFT code, HSE06 single point (30 atoms, 32 k-points, spin-polarised): 7.3 min on 16 vCPUs (AMD EPYC).", "Our DFT code, HSE06 DFPT permittivity and Born charges with their ground state (30 atoms, 32 k-points, spin-polarised): 42 min on 32 vCPUs (AMD EPYC).", "Together these used 35 vCPU-hours."]}}